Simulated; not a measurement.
{"formula": "PbBi2Po2S2", "space_group": "R-3m", "property": "effective masses", "method": {"name": "r²SCAN+rVV10 without spin–orbit coupling or phonons, as the bare bands' conductivity masses, averaged over each edge's carriers at 300 K", "program": "The DFT code and BoltzTraP2 26.3.1", "known_error": "In our tests on two lead chalcogenides, of whose gaps spin–orbit coupling takes much, masses without it were about four times the measured ones or more."}, "notes": ["A carrier's mass is the harmonic mean over directions.", "The distance to the next band is the least at one k-point, among the states within 0.1 eV of the edge.", "A density-of-states mass gives the effective density of states at 300 K, and can lie under the conductivity mass where a band isn't parabolic.", "Coordinates of k are in the reciprocal axes of the conventional cell.", "The remaining notes are on the crystal's structure and ground state.", "Nearly all the compounds of Po from which the hull is built are copies of like elements' compounds, so a missing competing phase is likelier than usual.", "The ground state's two gaps alone don't show whether spin–orbit coupling has inverted the bands.", "Without spin–orbit coupling, the gap in r²SCAN+rVV10 of a compound of Pb, Bi or Po can be far wider than the real one, as it is in PbTe and Bi₂Te₃.", "With spin–orbit coupling a gap in r²SCAN+rVV10 is usually too narrow, unless the bands are inverted, so it needn't be nearer the real one than the gap without."], "caution": "Some of these results are doubtful; see the notes after them.", "structure": {"cell": {"a": 4.291, "c": 40.824}, "sites": [["Pb", "3a", 0, 0, 0], ["Bi", "6c", 0, 0, 0.4161], ["Po", "6c", 0, 0, 0.1286], ["S", "6c", 0, 0, 0.2927]], "relaxed_in": "r²SCAN+rVV10", "starting_structure": "a calculated one, made by putting other elements into a structure from the Materials Project or the Crystallography Open Database, with its cell estimated from like compounds, by learned potentials and a fit to DFT's volumes"}, "values": {"electron_mass_mₑ": 0.09, "electron_masses_by_direction_mₑ": {"in the ab plane": 0.082, "along c": 0.11}, "electron_density_of_states_mass_mₑ": 0.082, "effective_density_of_conduction_states_at_300_K_per_cm3": 5.9e+17, "conduction_bottom_at": "zone-boundary point k = (0, 0, 1.5)", "distance_to_the_next_conduction_band_eV": 1.0, "hole_mass_mₑ": 0.17, "hole_masses_by_direction_mₑ": {"in the ab plane": 0.18, "along c": 0.16}, "hole_density_of_states_mass_mₑ": 0.15, "effective_density_of_valence_states_at_300_K_per_cm3": 1.5e+18, "valence_top_at": "zone-boundary point k = (0, 0, 1.5)", "distance_to_the_next_valence_band_eV": 0.42}, "ground_state": {"method": "r²SCAN+rVV10", "program": "dft", "energy_above_hull_meV_per_atom": 0, "magnetic_order": "none"}, "notes_on_the_results": {"notes": ["Spin–orbit coupling, which is left out, takes much of HSE06's gap, so the real masses may be far from these, and even several times lighter.", "Spin–orbit coupling may invert these bands, which would make these masses false.", "With spin–orbit coupling the conduction bottom is at Γ, so the electrons' masses may differ from these."]}, "run_times": {"this_property": ["r²SCAN+rVV10 single point with band energies (7 atoms, 98 k-points, bands at 30 k-points): 28 s on 4 vCPUs (Intel Xeon).", "r²SCAN+rVV10 single point with band energies, 5 runs (7 atoms, 98 k-points): from 17 s (bands at 166 k-points) to 36 s (bands at 320 k-points) on 16 vCPUs (Intel Xeon), summing to 1.9 min.", "BoltzTraP2, band interpolation and Boltzmann transport (7 atoms, 3 bands, 635 irreducible k-points): 15 s on 4 vCPUs (Intel Xeon).", "Together these used 33 vCPU-minutes."]}}